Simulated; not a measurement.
{"formula": "Na10Co4O9", "space_group": "P-1", "property": "band gap", "method": {"name": "HSE06, without phonons or spin–orbit coupling", "program": "dft", "known_error": "In our tests on 44 magnetic insulators of 3d metals, HSE06 missed the measured gap, mostly an edge of absorption, by 0.7 eV on average, and was usually too wide."}, "notes": ["Whether the gap is direct is judged in the zone of the magnetic cell, which is twice as large as the crystal's primitive cell and folds its bands.", "Excitations within a partly filled d shell can absorb light far below this gap.", "The remaining notes are on the crystal's structure and ground state.", "r²SCAN+U can choose the wrong magnetic order, or give one to a crystal that really has none."], "caution": "The crystal's structure or ground state is in some doubt; see the notes after the results.", "structure": {"cell": {"a": 8.343, "b": 8.37, "c": 11.277, "alpha": 86.58, "beta": 70.67, "gamma": 61.1}, "sites": [["Na", "2i", 0.0103, 0.1287, 0.355], ["Na", "2i", 0.1107, 0.7187, 0.8747], ["Na", "2i", 0.1401, 0.1744, 0.6169], ["Na", "2i", 0.1535, 0.3865, 0.3862], ["Na", "2i", 0.1739, 0.8434, 0.1296], ["Na", "2i", 0.2585, 0.4728, 0.6181], ["Na", "2i", 0.3451, 0.0818, 0.1273], ["Na", "2i", 0.3777, 0.3331, 0.864], ["Na", "2i", 0.4774, 0.9246, 0.3775], ["Na", "2i", 0.4974, 0.3856, 0.1083], ["Co", "2i", 0.0619, 0.5374, 0.1417], ["Co", "2i", 0.2419, 0.0368, 0.8502], ["Co", "2i", 0.2955, 0.6806, 0.3589], ["Co", "2i", 0.4214, 0.7496, 0.6477], ["O", "2i", 0.0592, 0.3427, 0.2252], ["O", "2i", 0.092, 0.667, 0.4734], ["O", "2i", 0.1582, 0.9368, 0.7468], ["O", "2i", 0.2038, 0.2575, 0.7807], ["O", "2i", 0.2536, 0.5667, 0.0253], ["O", "2i", 0.3112, 0.8712, 0.2729], ["O", "2i", 0.3577, 0.9246, 0.9625], ["O", "2i", 0.3954, 0.21, 0.4673], ["O", "2i", 0.4423, 0.532, 0.7154]], "relaxed_in": "r²SCAN+U (U = 2.3 eV on Co)", "starting_structure": "a measured one from the Crystallography Open Database"}, "values": {"band_gap_eV": 3.12, "gap_type": "direct", "least_direct_gap_eV": 3.12, "sizes_of_the_largest_moments_within_atomic_spheres_μB": {"Co": 2.41, "O": 0.19}}, "ground_state": {"method": "r²SCAN+U", "program": "dft", "energy_above_hull_meV_per_atom": 0, "band_gap_eV": 2.2, "magnetic_order": "antiferromagnetic"}, "notes_on_the_results": {"notes": ["The remaining notes are on the crystal's structure and ground state.", "The lowest calculated mixture of competing phases rests on the fitted energy of Co, with which that metal's compounds are usually off by 0.1 eV for each of its atoms, and seldom by over 0.3. Alloys and other metal-rich compounds of Co are left out in r²SCAN+U, and one of them might lower the mixture."]}, "run_times": {"this_property": ["HSE06 single point with band energies (92 atoms, 4 k-points, bands at 1 k-point, spin-polarised): 3.1 min on 32 vCPUs (Intel Xeon)."]}}